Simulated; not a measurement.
{"formula": "MgHg3S4", "space_group": "P-43m", "property": "doping limits", "method": {"name": "r²SCAN+rVV10 supercells of the charged native defects, at one k-point, corrected for their size, and set against HSE06's band edges", "program": "VASP 6.6.1, with our DFT code for the band edges and the permittivity, and pydefect 0.10.1 for the correction", "known_error": "Where two crystals' limits differed by 0.75 eV or more, the one with the lower value had reached the higher measured carrier density in 26 of 26 p-type pairs, mostly against three oxides, and 36 of 47 n-type ones, and in wide gaps the limits can be too hopeful by 0.7 eV or more."}, "notes": ["The limits are from vacancies of Mg, Hg and S; interstitial Mg, Hg and S; the antisites S on Mg, S on Hg, Mg on S and Hg on S. Net charges are in brackets, with any spin. With its electrons paired, each is taken at its usual charges, or, if it has none, at growing charges of both signs, up to one that is too great for it, and beyond 4 only as far as its ions' full charges lead. Unpaired electrons are tried where one of those states has a level for them. A listed state needn't be the defect's stable one anywhere in the gap, and at a high charge may include carriers that the host traps beside it. The supercell has 48 atoms, and its images lie 10.1 Å apart. There, at one mean-value k-point, away from Γ, VASP relaxed 58 defect structures with PBEsol, and then, with r²SCAN+rVV10, each defect's best at each charge that it held. A relaxation stops, often at its first step in the second functional, once it is predicted to gain under 4 meV more in the first or 8 meV in the second, and that gain is counted. One that runs out of steps may have up to 50 meV left. The size correction (after Kumagai and Oba) uses a static permittivity of 16.6.", "A limit is the Fermi level at which the first of these native defects costs nothing, and says nothing of whether a dopant dissolves or is shallow.", "The remaining notes are on the crystal's structure and ground state.", "Without spin–orbit coupling, a narrow gap in r²SCAN+rVV10 of a compound of Sb, Te, Hg or Tl can be too wide as well as too narrow."], "caution": "Some of these results are doubtful; see the notes after them.", "structure": {"cell": {"a": 5.83}, "sites": [["Mg", "1a", 0, 0, 0], ["Hg", "3c", 0, 0.5, 0.5], ["S", "4e", 0.2422, 0.2422, 0.2422]], "relaxed_in": "r²SCAN+rVV10", "starting_structure": "a calculated one from the Alexandria database"}, "values": {"host_band_gap_eV": 1.37, "p_type_limit_above_valence_band_eV": 0.27, "n_type_limit_below_conduction_band_eV": -0.46, "growth_for_these_limits": "the best for each doping"}, "ground_state": {"method": "r²SCAN+rVV10", "program": "our DFT code", "energy_above_hull_meV_per_atom": 54, "magnetic_order": "none"}, "notes_on_the_results": {"notes": ["Aligned by the mean electrostatic potential, HSE06's valence-band top lies 0.35 eV below r²SCAN+rVV10's, and its conduction-band bottom 0.26 eV above r²SCAN+rVV10's, whose gap is 0.76 eV with the supercell's settings. These values leave out spin–orbit coupling, which narrows the ground state's gap by 0.03 eV. The chemical potentials are bounded by the crystal's competing phases, calculated in our DFT code with r²SCAN+rVV10 at 0 K. Any lower form of its own formula is ignored. These energies put the crystal 54 meV per atom above its competing phases of other formulas, so it is taken as level with them, which narrows the chemical potentials' range or fixes them. No growth is in equilibrium with so unstable a crystal. Its own atoms' chemical potentials are on average 0.05 eV higher than those that are used, and one element's may be many times that, which could shift a limit either way.", "p-type limit: 0.27 eV, counted from the valence-band top into the gap. With the Fermi level there, interstitial Mg (2+) costs nothing. By HSE06's edges that is too near the edge to tell whether p-type doping is hindered. This is with chemical potentials, counted from the elements at 0 K, of −3.40 eV for Mg, −0.48 eV for Hg and 0.00 eV for S, in equilibrium with elemental S, solid HgS from the Materials Project and solid MgS from the Materials Project.", "In that growth, with the Fermi level at the valence-band top, the formation energies, in the order in which the donors would pin it, are −0.54 eV for interstitial Mg (2+), −0.03 eV for interstitial Hg (2+), 0.03 eV for the S vacancy (2+), 0.22 eV for S on Mg (4+), 0.26 eV for S on Mg (3+, spin 1/2), 0.18 eV for Hg on S (2+), 0.38 eV for Mg on S (4+), 0.33 eV for S on Mg (2+), 0.70 eV for S on Hg (4+), 0.96 eV for S on Hg (3+, spin 1/2), 0.74 eV for S on Hg (2+), 1.45 eV for Mg on S (3+, spin 1/2), 1.50 eV for Mg on S (2+), 0.78 eV for S on Mg (+, spin 1/2), 1.20 eV for S on Hg (+, spin 1/2), 1.58 eV for the S vacancy (+, spin 1/2), 1.65 eV for interstitial Hg (+, spin 1/2), 1.89 eV for interstitial Mg (+, spin 1/2), 1.89 eV for Hg on S (+, spin 1/2) and 3.06 eV for Mg on S (+, spin 1/2). Where a defect costs more at a greater charge, by these energies it never takes that charge with the Fermi level in the gap. Interstitial Mg (2+) has 4 S at 2.44 Å.", "n-type limit: −0.46 eV, counted from the conduction-band bottom into the gap, and so inside the band. Only with the Fermi level there would the Mg vacancy (2−) cost nothing. This is with chemical potentials, counted from the elements at 0 K, of −2.91 eV for Mg, 0.00 eV for Hg and −0.48 eV for S, in equilibrium with elemental Hg, solid HgS from the Materials Project and solid MgS from the Materials Project.", "In that growth, with the Fermi level at the conduction-band bottom, the formation energies, in the order in which the acceptors would pin it, are 0.92 eV for the Mg vacancy (2−), 1.13 eV for the Hg vacancy (2−), 1.97 eV for the S vacancy (2−), 2.55 eV for S on Mg (2−), 5.39 eV for Hg on S (4−), 4.48 eV for Hg on S (3−, spin 1/2), 3.01 eV for Hg on S (2−), 3.55 eV for interstitial S (2−), 1.81 eV for the S vacancy (−, spin 1/2), 4.17 eV for Mg on S (2−), 2.14 eV for the Mg vacancy (−, spin 1/2), 2.41 eV for the Hg vacancy (−, spin 1/2), 2.56 eV for S on Mg (−, spin 1/2), 2.62 eV for Hg on S (−, spin 1/2), 3.43 eV for interstitial S (−, spin 1/2) and 3.78 eV for Mg on S (−, spin 1/2). Where a defect costs more at a greater charge, by these energies it never takes that charge with the Fermi level in the gap. For Mg on S (4−) there is only a rough estimate from PBEsol, by which it would pin the Fermi level later. Around the Mg vacancy (2−), its 4 nearest S (at first 2.45 Å away) move about 0.2 Å inwards.", "Hg on S (4+) and Hg on S (3+) are left out, since each doesn't hold that charge here, and takes electrons from the valence band or from distant atoms. S on Mg (4−) and S on Mg (3−) are left out, since each doesn't hold that charge here, and gives electrons to the conduction band or to distant atoms. Whether a defect holds a charge was tested only in PBEsol or r²SCAN, so a state that is left out might be held with the Fermi level between r²SCAN's band edge and HSE06's. Both limits lie beyond r²SCAN's own band edges, so such a state could pin the Fermi level sooner. A hole or an electron in a wide orbital that is made of a band's own states is taken to move with that band's edge from r²SCAN to HSE06. The formation energies above include that change, which is 0.26 eV for interstitial Mg (+, spin 1/2), 0.35 eV for S on Hg (3+, spin 1/2), 0.35 eV for the Mg vacancy (−, spin 1/2) and 0.35 eV for the Hg vacancy (−, spin 1/2)."]}, "run_times": {"this_property": ["Our DFT code, r²SCAN single point, 2 runs (8 atoms): 7 s (54 k-points) and 13 s (256 k-points) on 4 vCPUs (Intel Xeon).", "Our DFT code, r²SCAN single point with band energies, 2 runs (8 atoms, 108 k-points): 5 s (bands at 3 k-points) and 9 s (bands at 51 k-points) on 4 vCPUs.", "Our DFT code, HSE06 single point (8 atoms, 5×5×5 k-mesh): 22 s on 16 vCPUs (AMD EPYC).", "Our DFT code, r²SCAN single point with band energies (8 atoms, 5×5×5 k-mesh, bands at 4 k-points): 6 s on 4 vCPUs (AMD EPYC).", "Our DFT code, r²SCAN DFPT Γ-point phonons, permittivity and Born charges with their ground state (8 atoms, 108 k-points, 9×9×9 k-mesh for the density and further k-points of its own for the field's response): 50 s on 16 vCPUs (AMD EPYC).", "pydefect, finite-size charge corrections, 94 runs: 2 to 4 s each on 4 vCPUs, summing to 3.7 min.", "Its runs, timed or not, include those on the perfect crystal, and any on an element, but not those behind its hull of competing phases."]}}